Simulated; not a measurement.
{"formula": "CuPtTe4", "space_group": "P2/m", "property": "plasma frequency and Fermi velocity", "method": {"name": "r²SCAN+rVV10", "program": "The DFT code and BoltzTraP2 26.3.1", "known_error": "In our tests on 28 metals, its plasma frequencies missed the measured ones by 13% in the median and were mostly too high, most of all in the magnets Fe and FeSn, at 1.7 and 2.6 times the measured."}, "notes": ["BoltzTraP2 interpolated the bands from 2820 irreducible k-points. The sums over the Fermi surface are at 300 K, without spin–orbit coupling. The plasma frequency is Drude's, unscreened. All electrons are taken to have one mean free path λ, which isn't calculated. Correlations that make electrons heavier are left out."], "values": {"plasma_frequency_eV": 4.61, "rms_fermi_velocity_1e5_m_per_s": 6.35, "resistivity_times_mean_free_path_1e-16_ohm_m2": 15.8, "lowest_plasma_frequency_eV": 4.55, "highest_plasma_frequency_eV": 4.69, "resistivity_times_mean_free_path_along_best_axis_1e-16_ohm_m2": 15.2, "resistivity_times_mean_free_path_along_worst_axis_1e-16_ohm_m2": 16.3}, "structure": {"cell": {"a": 5.216, "b": 3.997, "c": 6.984, "beta": 89.9}, "sites": [["Cu", "1a", 0, 0, 0], ["Pt", "1f", 0, 0.5, 0.5], ["Te", "2m", 0.2816, 0, 0.6528], ["Te", "2n", 0.2491, 0.5, 0.1643]], "relaxed_in": "r²SCAN+rVV10", "starting_structure": "a calculated one, made by putting other elements into a structure from the Materials Project or the Crystallography Open Database and relaxing it with the learned potential PET-OMat"}, "ground_state": {"method": "r²SCAN+rVV10", "program": "dft", "energy_above_hull_meV_per_atom": 20, "magnetic_order": "none"}, "notes_on_the_results": {"notes": ["The plasma frequency is 4.69 eV at 9° from a, 4.57 at 9° from the normal to the ab plane and 4.55 along b, with a root mean square of 4.61. On their own k-mesh, these sums have 0.49 states per eV and atom at the Fermi level.", "The resistivity times λ is 15.2 × 10⁻¹⁶ Ω m² at 3° from a, 15.9 along b and 16.3 at 3° from the normal to the ab plane, with a harmonic mean of 15.8."]}, "run_times": {"this_property": ["r²SCAN+rVV10 single point with band energies, 8 runs (6 atoms, 280 k-points): from 7 s (bands at 320 k-points) to 26 s (bands at 1,410 k-points) on 16 vCPUs (AMD EPYC), summing to 1.9 min.", "BoltzTraP2, band interpolation and Boltzmann transport, 4 runs (6 atoms, 4 bands): from 7 s (384 irreducible k-points) to 62 s (2,820 irreducible k-points) on 4 vCPUs (AMD EPYC), summing to 90 s.", "Together these used 36 vCPU-minutes."]}}